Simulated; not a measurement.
{"formula": "Cu3Au12Zn", "space_group": "P4/mmm", "property": "relaxed structure and formation energy", "method": {"name": "r²SCAN", "program": "our DFT code", "known_error": "On alloys and other crystals with few anions or none in our tests, it missed measured formation enthalpies by 0.05 eV per atom and volumes by 1.5% on average. Its competing phases and elements may have used any of our builds. Put on one zero, their energies agreed within 0.13 meV per atom in nine of ten, but about one magnetic run in fifty ended in another state."}, "notes": ["A learned potential took the relaxation's first steps, and DFT finished it. No distortion of lower symmetry was looked for, except any that an order of spins or orbitals brings, so the crystal may be unstable against one.", "The values with spin–orbit coupling rest on a further run, with no atom moved. All the others leave it out. In our tests on six compounds, our DFT code and VASP differed by 0.01 eV per atom on average in the coupling's effect on the formation energy.", "The hull is built from a list of measured and predicted phases of these elements, in the same method. Most of those were relaxed by a learned potential and then loosely by DFT, which in a few left the potential's cell as it was.", "In our tests the cohesive energies of 22 transition metals missed by 0.4 eV per atom on average, and a compound carries its elements' errors in proportion.", "The states at the Fermi level are averaged over about 0.1 eV.", "A label such as Cu1 counts that element's sites, in the structure's order.", "The formation energy is relative to fcc Cu, fcc Au and hcp Zn.", "Our list of phases has no other structure of this formula, so none was compared."], "structure": {"cell": {"a": 4.03, "c": 16}, "sites": [["Cu", "1a", 0, 0, 0], ["Cu", "2g", 0, 0, 0.2475], ["Au", "1c", 0.5, 0.5, 0], ["Au", "1d", 0.5, 0.5, 0.5], ["Au", "2h", 0.5, 0.5, 0.2485], ["Au", "4i", 0, 0.5, 0.1241], ["Au", "4i", 0, 0.5, 0.373], ["Zn", "1b", 0, 0, 0.5]], "relaxed_in": "r²SCAN", "before_relaxation": {"source": "a calculated one from the Alexandria database", "space_group": "P4/mmm", "cell": {"a": 4.072, "c": 16.279}, "sites": [["Cu", "1a", 0, 0, 0], ["Cu", "2g", 0, 0, 0.2471], ["Au", "1c", 0.5, 0.5, 0], ["Au", "1d", 0.5, 0.5, 0.5], ["Au", "2h", 0.5, 0.5, 0.2484], ["Au", "4i", 0, 0.5, 0.124], ["Au", "4i", 0, 0.5, 0.3727], ["Zn", "1b", 0, 0, 0.5]]}}, "values": {"formation_energy_eV_per_atom": -0.048, "energy_above_hull_meV_per_atom": 16, "cohesive_energy_eV_per_atom": 3.44, "band_gap_eV": 0.0, "states_at_fermi_level_per_eV_per_atom": 0.28, "unenhanced_sommerfeld_coefficient_mJ_per_K2_per_mol_of_atoms": 0.66, "density_g_per_cm3": 16.74, "volume_Å3_per_atom": 16.24, "magnetic_order": "none", "formation_energy_with_spin_orbit_eV_per_atom": -0.06, "band_gap_with_spin_orbit_eV": 0.0, "states_at_fermi_level_with_spin_orbit_per_eV_per_atom": 0.29, "dimensions_of_bonding": 3, "is_polar": false, "nearest_neighbours_Å": {"Cu–Au": 2.82, "Au–Au": 2.83, "Au–Zn": 2.85}, "neighbours": {"Cu1 and Cu2": "12 Au at 2.82 to 2.85 Å [cuboctahedron]", "Au1, Au3 and Au4": "8 Au at 2.83 to 2.85 Å and 4 Cu at 2.82 to 2.85 Å [cuboctahedron]", "Au2": "4 Zn at 2.85 Å and 8 Au at 2.86 Å [cuboctahedron]", "Au5": "8 Au (2 at 2.83, 4 at 2.85 and 2 at 2.86 Å), 2 Cu at 2.84 Å and 2 Zn at 2.86 Å [cuboctahedron]", "Zn": "12 Au (4 at 2.85 and 8 at 2.86 Å) [cuboctahedron]"}, "shortest_distances_of_other_pairs_Å": {"Cu–Cu": 3.96}, "lowest_mixture_of_other_formulas": [{"formula": "CuAu2", "space_group": "I4/mmm", "share_of_atoms": 0.562, "formation_energy_eV_per_atom": -0.046, "structure_is_from": "Alexandria"}, {"formula": "Au3Zn", "space_group": "Cmce", "share_of_atoms": 0.25, "formation_energy_eV_per_atom": -0.149, "structure_is_from": "the Materials Project"}, {"formula": "Au", "share_of_atoms": 0.188}], "energy_above_that_mixture_meV_per_atom": 16}, "notes_on_the_results": {"notes": ["The relaxed crystal is itself among the listed phases, one from Alexandria.", "No lower state came from starting with parallel spins."]}, "run_times": {"relaxation_and_ground_state": ["The learned potential PET-MAD, first guess at the structure, which DFT may not use (16 atoms): 11 s on 4 vCPUs (Intel Xeon).", "Our DFT code, r²SCAN single point, 4 runs (16 atoms): from 16 s (32 k-points, spin-polarised) to 29 s (144 k-points, spin-polarised, light settings) on 4 vCPUs (Intel Xeon), summing to 90 s.", "Our DFT code, r²SCAN single point (16 atoms, 864 k-points): 40 s on 16 vCPUs (Intel Xeon).", "Our DFT code, r²SCAN relaxation, 2 runs (16 atoms, 5 steps): 13 s (243 k-points) and 49 s (864 k-points) on 16 vCPUs (Intel Xeon).", "Our DFT code, r²SCAN single point with band energies (16 atoms, 196 k-points, bands at 103 k-points): 23 s on 16 vCPUs (Intel Xeon).", "Our DFT code, r²SCAN single point with density of states (16 atoms, 98 k-points, 784-point k-mesh for the density of states): 33 s on 16 vCPUs (Intel Xeon).", "Our DFT code, r²SCAN+SOC single point with density of states (16 atoms, 98 k-points, 784-point k-mesh for the density of states): 1.7 min on 16 vCPUs (Intel Xeon).", "Together these used 76 vCPU-minutes."]}}